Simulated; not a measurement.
{"formula": "Ca2Ag2IrO6", "space_group": "C2/m", "property": "Bader charges", "method": {"name": "r²SCAN, with Bader's analysis of the density", "program": "our DFT code", "known_error": "In our tests on over 100 crystals, our DFT code's and VASP's mean charges of an element differed by 0.01 e in the median, and by about 0.3 e at most, in perchlorates, where our DFT code's match a calculation with all the electrons."}, "notes": ["Sites are numbered by element in the order of the structure's list, and are given only where an element's atoms differ by 0.05 e or more.", "A Bader charge is not an oxidation state: in a salt it's usually smaller, and in an alloy it also counts how the atoms share the space.", "Our own script averages the atoms' charges, and gives any maximum of the density on a bond between two like atoms of a non-metal or metalloid to those atoms.", "The values leave out spin–orbit coupling.", "The remaining notes are on the crystal's structure and ground state.", "The magnetic orders were compared without spin–orbit coupling, which is strong on Ir, and can change which is lowest.", "r²SCAN can choose the wrong magnetic order, or give one to a crystal that really has none."], "caution": "The crystal's structure or ground state is in some doubt; see the notes after the results.", "values": {"mean_charges_e": {"Ag": 0.58, "Ca": 1.59, "Ir": 2.23, "O": -1.1}, "charges_of_unlike_sites_e": {"O1": -1.06, "O2": -1.12}, "mean_basin_volumes_Å3": {"Ag": 25.6, "Ca": 12.0, "Ir": 10.7, "O": 14.9}}, "structure": {"cell": {"a": 5.746, "b": 10.022, "c": 6.212, "beta": 95.69}, "sites": [["Ag", "4g", 0, 0.1476, 0], ["Ca", "4h", 0, 0.3352, 0.5], ["Ir", "2c", 0, 0, 0.5], ["O", "4i", 0.2952, 0, 0.6652], ["O", "8j", 0.121, 0.1441, 0.3259]], "relaxed_in": "r²SCAN", "starting_structure": "a calculated one from the Alexandria database"}, "ground_state": {"method": "r²SCAN", "program": "our DFT code", "energy_above_hull_meV_per_atom": 70, "magnetic_order": "antiferromagnetic"}, "notes_on_the_results": {"notes": ["The remaining notes are on the crystal's structure and ground state.", "Without a U, the gap in r²SCAN of a compound with moments on an open d shell can be several times too narrow."]}, "run_times": {"this_property": ["Our DFT code, r²SCAN single point with Bader charges (22 atoms, 288 k-points, spin-polarised): 99 s on 16 vCPUs (AMD EPYC)."]}}